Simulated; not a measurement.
{"formula": "CoMn4O8", "space_group": "C2/m", "property": "magnetic moments under pressure", "method": {"name": "r²SCAN+U (U = 2.3 eV on Co and 1.7 eV on Mn), from cells of slightly less and more volume with the shape and atoms relaxed, at 0 K", "program": "dft", "known_error": "In our tests of r²SCAN on three strongly magnetic metals, the net moment's fall with pressure was within 12% of the measured one in two of them, but three times too small in YFe₂, and in 29 crystals whose d ln m/d ln V was 1 or more, another meta-GGA found no magnetic order in half, and typically differed by a factor of two in the rest."}, "notes": ["The remaining notes are on the crystal's structure and ground state.", "r²SCAN+U can choose the wrong magnetic order, or give one to a crystal that really has none."], "caution": "The crystal's structure or ground state is in some doubt; see the notes after the results.", "structure": {"cell": {"a": 10.13, "b": 5.683, "c": 5.975, "beta": 121.63}, "sites": [["Co", "2a", 0, 0, 0], ["Mn", "2b", 0, 0.5, 0], ["Mn", "2c", 0, 0, 0.5], ["Mn", "4e", 0.25, 0.25, 0], ["O", "4i", 0.2249, 0, 0.1885], ["O", "4i", 0.2464, 0, 0.7859], ["O", "8j", 0.0279, 0.2451, 0.8066]], "relaxed_in": "r²SCAN+U (U = 2.3 eV on Co and 1.7 eV on Mn)", "starting_structure": "a calculated one from the Alexandria database"}, "values": {"log_moment_slope_with_log_volume": 0.19, "hydrostatic_bulk_modulus_GPa": 96.0}, "ground_state": {"method": "r²SCAN+U", "program": "dft", "energy_above_hull_meV_per_atom": 89, "magnetic_order": "ferromagnetic", "kind_of_order_is_decided_in_this_method": false}, "notes_on_the_results": {"notes": ["With 2% less and more volume (steps of 0.02 in ln V), and the shape and atoms relaxed, in the same magnetic order, the pressure changes by +2.00 and −1.84 GPa, which is a bulk modulus of 96.0 GPa. Each 1% of volume changes a by 0.19%, b by 0.11% and c by 0.63%, and the angles too.", "The integral of the spin density's size, which is 1.21 μB per atom, changes by −0.29% when squeezed and by +0.46% when stretched, so d ln m/d ln V is 0.19. The net moment doesn't change.", "The remaining notes are on the crystal's structure and ground state.", "The crystal comes out as a metal with its U, which suits insulators: a U favours moments, and an order of charges or orbitals that would open a gap can be missed."]}, "run_times": {"this_property": ["r²SCAN+U relaxation in a fixed cell, 9 runs (13 atoms, 675 k-points, spin-polarised): from 32 s (1 step) to 2.9 min (4 steps) on 16 vCPUs (AMD EPYC), summing to 13 min."]}}